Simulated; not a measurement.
{"formula": "Ga2SbAs", "space_group": "P-4m2", "property": "lattice thermal conductivity", "of": {"temperature_K": 300}, "method": {"name": "the phonons' Boltzmann equation with three-phonon, four-phonon and isotope scattering, and wave-like tunnelling between branches, on forces from r²SCAN+rVV10", "program": "The DFT code, phono3py 4.13 and FourPhonon 1.3, with our own scripts for the force constants", "known_error": "In our test of r²SCAN near 300 K on 44 crystals that are bonded in three dimensions, it lay typically 13% above single crystals' measured values and 50% above polycrystals', and one in ten was off by a factor of 2."}, "notes": ["The conductivity is the ordered model's. Scattering by disorder is left out, so the disordered alloy's may be several times lower, above all where it mixes unlike masses.", "The conductivity is a mean over directions, for the perfect lattice as it is at 0 K, whether or not that survives to this temperature.", "The force constants were fitted to the forces in 128 randomly displaced supercells, with Born charges found by perturbation theory with r²SCAN.", "The strongest bonds set the cubic forces' share, which says little of a loosely held atom.", "The carriers' medians are weighted by the heat that each mode carries, and that of the free path needn't be the product of the other two. These medians follow whichever modes still carry the heat, so more scattering can raise them.", "Branches are counted from the lowest at each wavevector.", "The phonons' mesh has 3,757 wavevectors, and a listed mode's share of the heat is that of all its equivalent wavevectors together. The modes nearest Γ also stand for the longer waves that the mesh misses, so their shares, and those of the lowest frequencies, depend on the mesh.", "The grains' walls are taken to scatter every phonon.", "Wavevectors q are in the reciprocal axes of the conventional cell.", "The values leave out spin–orbit coupling.", "The remaining notes are on the crystal's structure and ground state.", "The ground state's two gaps alone don't show whether spin–orbit coupling has inverted the bands.", "With spin–orbit coupling a gap in r²SCAN+rVV10 is usually too narrow, unless the bands are inverted, so it needn't be nearer the real one than the gap without."], "caution": "The crystal's structure or ground state is in some doubt; see the notes after the results.", "structure": {"cell": {"a": 4.157, "c": 5.88}, "sites": [["Ga", "2g", 0, 0.5, 0.2672], ["Sb", "1a", 0, 0, 0], ["As", "1c", 0.5, 0.5, 0.5]], "relaxed_in": "r²SCAN+rVV10", "starting_structure": "an ordered model of a disordered alloy, made by putting other elements into a structure from the Materials Project or the Crystallography Open Database and relaxing it with the learned potential PET-OMat"}, "values": {"conductivity_W_per_m_K": 27, "conductivity_by_axis_W_per_m_K": {"a": 28, "b": 28, "c": 24}, "isotopically_pure_conductivity_W_per_m_K": 28, "conductivity_in_100_nm_grains_W_per_m_K": 11, "lattice_thermal_diffusivity_mm2_per_s": 18, "isochoric_heat_capacity_MJ_per_m3_K": 1.54, "heat_carriers": {"median_free_path_nm": 210, "median_speed_km_per_s": 2.3, "median_lifetime_ps": 94, "percent_of_heat_capacity_that_carries_half_the_heat": 1.9}, "frequency_below_which_heat_is_carried_cm-1": {"50%": 49, "90%": 103}, "percent_of_heat_by_frequency_cm-1": {"0 to 20": 12, "20 to 40": 26, "40 to 60": 28, "60 to 80": 17, "80 to 100": 6, "100 to 120": 4, "120 to 140": 3, "over 140": 4}, "percent_of_heat_by_branch": {"1": 29, "2": 26, "3": 24, "4": 7, "5": 11, "6": 1, "7 to 12": 2}, "modes_that_carry_the_most_heat": [{"branch": 3, "at": "q = (1/17, 0, 0)", "equivalent_wavevectors": 4, "frequency_cm-1": 22, "speed_km_per_s": 4.7, "lifetime_ps": 450, "percent_of_heat": 3.0}, {"branch": 1, "at": "q = (1/17, 0, 0)", "equivalent_wavevectors": 4, "frequency_cm-1": 10, "speed_km_per_s": 2.1, "lifetime_ps": 1500, "percent_of_heat": 2.2}, {"branch": 3, "at": "q = (1/17, 0, 1/13)", "equivalent_wavevectors": 8, "frequency_cm-1": 31, "speed_km_per_s": 4.8, "lifetime_ps": 170, "percent_of_heat": 2.0}, {"branch": 3, "at": "q = (0, 0, 1/13)", "equivalent_wavevectors": 2, "frequency_cm-1": 19, "speed_km_per_s": 4.3, "lifetime_ps": 640, "percent_of_heat": 1.7}, {"branch": 3, "at": "q = (1/17, 1/17, 0)", "equivalent_wavevectors": 4, "frequency_cm-1": 28, "speed_km_per_s": 4.2, "lifetime_ps": 300, "percent_of_heat": 1.4}, {"branch": 3, "at": "q = (1/17, 1/17, 1/13)", "equivalent_wavevectors": 8, "frequency_cm-1": 37, "speed_km_per_s": 4.4, "lifetime_ps": 160, "percent_of_heat": 1.4}, {"branch": 1, "at": "q = (1/17, 0, 1/13)", "equivalent_wavevectors": 8, "frequency_cm-1": 15, "speed_km_per_s": 2.3, "lifetime_ps": 540, "percent_of_heat": 1.4}, {"branch": 3, "at": "q = (2/17, 1/17, 1/13)", "equivalent_wavevectors": 16, "frequency_cm-1": 52, "speed_km_per_s": 4.4, "lifetime_ps": 94, "percent_of_heat": 1.4}], "heat_capacity_weighted_anharmonic_linewidth_percent_of_frequency": 0.58, "cubic_forces_at_classical_thermal_displacements_percent_of_harmonic": 17, "four_phonon_percent_of_heat_carrying_phonons_scattering": 13, "tunnelling_percent_of_conductivity": 0}, "ground_state": {"method": "r²SCAN+rVV10", "program": "dft", "energy_above_hull_meV_per_atom": 35, "magnetic_order": "none"}, "notes_on_the_results": {"notes": ["The conductivity would be 16% higher without four-phonon scattering, and 3% lower in the relaxation-time approximation.", "Our own correction for the longest sound waves, which phono3py's mesh samples poorly, gives 8% of the conductivity.", "A separate calculation of its harmonic spectrum, by frozen waves, found no imaginary mode at its own wavevectors.", "The remaining notes are on the crystal's structure and ground state.", "In r²SCAN+rVV10, a gap as narrow as this crystal's is often half the real one, or less."]}, "run_times": {"this_property": ["Drawing of randomly displaced supercells: 1 s on 4 vCPUs (Intel Xeon).", "r²SCAN+rVV10 single point, 130 runs: from 7 s (16 atoms, 45 k-points) to 44 s (32 atoms, 36 k-points) on 16 vCPUs, summing to 36 min.", "r²SCAN+rVV10 single point, 2 runs (16 atoms, 3×3×3 k-mesh): 16 s each on 4 vCPUs (AMD EPYC).", "r²SCAN DFPT permittivity and Born charges with their ground state (4 atoms, 392 k-points, 4,400-point k-mesh for the density and further k-points of its own for the field's response): 1.7 min on 4 vCPUs (AMD EPYC).", "phono3py and FourPhonon, phonon Boltzmann transport with three-phonon scattering and randomly sampled four-phonon processes, after a fit of force constants to given forces (4 atoms, 3,757 three-phonon q-points): 2.4 min on 16 vCPUs (AMD EPYC).", "Together these used 10 vCPU-hours."]}}